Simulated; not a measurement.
{"formula": "MgHg3Te4", "space_group": "P-43m", "property": "point defect", "of": {"defect": "Li on Hg's site"}, "method": {"name": "r²SCAN+rVV10 supercell at one k-point, searched from several starting structures in PBEsol, corrected for its size, and set against HSE06's band edges", "program": "VASP 6.6.1, with our DFT code for the band edges and the permittivity, and pydefect 0.10.1 for the correction", "known_error": "Twenty-four acceptors' levels were 0.26 eV from measured ones on average, and mostly too deep; formation energies were 0.5 eV off for Schottky and Frenkel pairs, nearly all in halides, and a like calculation of neutral oxygen vacancies was 0.8 eV off."}, "notes": ["Only the nearest neighbours are listed, so longer bonds may be left out.", "The remaining notes are on the crystal's structure and ground state.", "The ground state's two gaps alone don't show whether spin–orbit coupling has inverted the bands.", "With spin–orbit coupling a gap in r²SCAN+rVV10 is usually too narrow, unless the bands are inverted, so it needn't be nearer the real one than the gap without."], "caution": "Some of these results are doubtful; see the notes after them.", "values": {"host_band_gap_eV": 0.77, "stable_charges": [0, -1], "transition_levels": [{"charges": "0/-1", "above_valence_band_eV": 0.03, "below_conduction_band_eV": 0.74, "kind": "shallow acceptor"}], "formation_energy_with_fermi_level_at_valence_band_top_eV": {"+1": 1.14, "0": 0.76, "-1": 0.78}, "formation_energy_with_fermi_level_in_mid_gap_eV": 0.4, "growth_for_these_energies": {"favours_the_defect": "most", "chemical_potentials_from_elements_at_0_K_eV": {"Li": -1.72, "Hg": -0.23}, "in_equilibrium_with": ["the phases into which the crystal would decompose, in its place", "solid HgTe from the Materials Project", "solid MgTe from the Materials Project", "solid Li₂Te from the Materials Project", "solid MgTe₂ from the Materials Project"]}}, "structure": {"cell": {"a": 6.504}, "sites": [["Mg", "1a", 0, 0, 0], ["Hg", "3c", 0, 0.5, 0.5], ["Te", "4e", 0.2473, 0.2473, 0.2473]], "relaxed_in": "r²SCAN+rVV10", "starting_structure": "a calculated one, made by putting other elements into a structure from the Materials Project or the Crystallography Open Database and relaxing it with the learned potential PET-OMat"}, "ground_state": {"method": "r²SCAN+rVV10", "program": "our DFT code", "energy_above_hull_meV_per_atom": 13, "magnetic_order": "none"}, "notes_on_the_results": {"notes": ["Charges from +1 to −1 were calculated, in a supercell of 48 atoms whose images lie 11.3 Å apart. There, at one mean-value k-point, away from Γ, VASP relaxed ten defect structures with PBEsol, and then, with r²SCAN+rVV10, the best at each charge that the defect held. A relaxation stops, often at its first step in the second functional, once it is predicted to gain under 4 meV more in the first or 8 meV in the second, and that gain is counted. One that runs out of steps may have up to 50 meV left. The size correction (after Kumagai and Oba) uses a static permittivity of 16.8, from our DFT code's perturbation theory with r²SCAN. That functional gives this crystal a direct gap of only 0.40 eV, so the permittivity is a rough one, from a coarse k-mesh that avoids the points of high symmetry.", "Aligned by the mean electrostatic potential, HSE06's valence-band top lies 0.21 eV below r²SCAN+rVV10's, and its conduction-band bottom 0.19 eV above r²SCAN+rVV10's, whose gap is 0.36 eV with the supercell's settings. These values leave out spin–orbit coupling, which narrows the ground state's gap by 0.24 eV. Unless it is said below, a deep level stays put while those edges move, so its depth changes by that edge's shift.", "The level (0/−1) is shallow: no deeper state of its hole was found by a search that began in PBEsol, and a hydrogen-like model with a calculated band mass of 0.51 free-electron masses binds it by roughly 0.025 eV. No positive state was found to be stable in the gap (though the crossing (+1/−1) lies only 0.18 eV inside the valence band).", "At a charge of −1, it has 4 Te at 2.73 Å, where Hg had 4 Te at 2.83 Å.", "At a charge of +1 it or the atoms near it can rearrange, but the best such structure that was found misses being stable by 0.38 eV where it comes nearest: it has 4 Te at 2.62 to 2.77 Å, where Hg had 4 Te at 2.83 Å, and lies 0.5 Å off the site, and 2 Te atoms have moved 0.9 Å off their sites, and two Te have formed a bond of 2.84 Å.", "These energies put the crystal 13 meV per atom above its competing phases of other formulas, which is within the functional's error, so it is taken as level with them, which narrows the chemical potentials' range or fixes them.", "Another form of this crystal is 1 meV per atom lower, so this one may be unstable to a distortion that this supercell can't hold.", "The remaining notes are on the crystal's structure and ground state.", "In r²SCAN+rVV10, a gap as narrow as this crystal's is often half the real one, or less."]}, "run_times": {"this_property": ["Our DFT code, r²SCAN single point, 2 runs (8 atoms): 5 s (32 k-points) and 10 s (128 k-points) on 4 vCPUs (Intel Xeon 6975P-C).", "Our DFT code, r²SCAN single point with band energies, 3 runs (8 atoms, 5×5×5 k-mesh): from 7 s (bands at 4 k-points) to 26 s (bands at 36 k-points) on 4 vCPUs, summing to 45 s.", "Our DFT code, HSE06 single point with band energies (8 atoms, 54 k-points, bands at 1 k-point): 41 s on 16 vCPUs (AMD EPYC).", "Our DFT code, r²SCAN DFPT permittivity and Born charges with their ground state (8 atoms, 32 k-points): 5.0 min on 4 vCPUs (Intel Xeon 6975P-C).", "Our DFT code, r²SCAN DFPT Γ-point phonons with their ground state (8 atoms, 32 k-points): 13 min on 4 vCPUs (Intel Xeon 6975P-C).", "pydefect, finite-size charge corrections, 9 runs: 2 to 3 s each on 4 vCPUs (AMD EPYC), summing to 22 s.", "Its runs, timed or not, include those on the perfect crystal, and any on an element, but not those behind its hull of competing phases."]}}